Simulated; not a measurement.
{"formula": "Sr5Ca2", "space_group": "C2/m", "property": "Bader charges", "method": {"name": "r²SCAN, with Bader's analysis of the density", "program": "our DFT code", "known_error": "In our tests on over 100 crystals, our DFT code's and VASP's mean charges of an element differed by 0.01 e in the median, and by about 0.3 e at most, in perchlorates, where our DFT code's match a calculation with all the electrons."}, "notes": ["Sites are numbered by element in the order of the structure's list, and are given only where an element's atoms differ by 0.05 e or more.", "A Bader charge is not an oxidation state: in a salt it's usually smaller, and in an alloy it also counts how the atoms share the space.", "Our own script averages the atoms' charges, and gives any maximum of the density on a bond between two like atoms of a non-metal or metalloid to those atoms.", "Electrons between the atoms, as in an electride, count as an atom's unless the density has a maximum there."], "caution": "The crystal's structure or ground state is in some doubt; see the notes after the results.", "structure": {"cell": {"a": 13.336, "b": 5.924, "c": 9.414, "beta": 97.91}, "sites": [["Sr", "2a", 0, 0, 0], ["Sr", "4i", 0.1404, 0, 0.4293], ["Sr", "4i", 0.286, 0, 0.8572], ["Ca", "4i", 0.4285, 0, 0.29]], "relaxed_in": "r²SCAN", "starting_structure": "a calculated one from the Alexandria database"}, "values": {"mean_charges_e": {"Sr": 0.47, "Ca": -1.16}, "charges_of_unlike_sites_e": {"Sr1": 0.28, "Sr2": 0.52, "Sr3": 0.5}, "mean_basin_volumes_Å3": {"Sr": 43.8, "Ca": 74.7}}, "ground_state": {"method": "r²SCAN", "program": "our DFT code", "energy_above_hull_meV_per_atom": 25, "magnetic_order": "ferromagnetic", "kind_of_order_is_decided_in_this_method": false}, "notes_on_the_results": {"notes": ["The remaining notes are on the crystal's structure and ground state.", "The magnetic order is undecided, since the lowest states are too close to rank with confidence. DFT often gives a metal weak moments that the real one lacks, so this one's may not be real."]}, "run_times": {"this_property": ["Our DFT code, r²SCAN single point with Bader charges (7 atoms, 240 k-points, spin-polarised): 62 s on 16 vCPUs (AMD EPYC)."]}}